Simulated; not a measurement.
{"formula": "Mn3Cu4Ge2", "space_group": "P-62m", "property": "magnetocrystalline anisotropy and orbital moments", "method": {"name": "r²SCAN with spin–orbit coupling, in the projected form, by second variation, summed by tetrahedra, without the spins' canting", "program": "dft", "known_error": "On 20 ferromagnetic metals in our tests, given their measured structures and orders, it had the measured easy direction for 16 and the anisotropy constant within a factor of two for 10, but another order can reverse its sign. r²SCAN has no unique form for spins that can tilt. On 60 random magnets with small cells, in the DFT code but with smearing, older PAW data and coarser k-meshes, the spin–orbit part in its multicollinear form, which we trust less, differed from the projected form's by a median of 21%, and had the other sign for 6."}, "notes": ["The anisotropy field is 2K/M, the magnetic hardness is √(K/μ₀M²), and the bound on the energy product is for a coercivity as large as that field.", "The anisotropy is for 0 K, and includes the dipolar energy. We haven't tested the orbital moments against measurements.", "An element's sites are numbered as they come in the structure.", "The remaining notes are on the crystal's structure and ground state.", "r²SCAN can give a metal moments that are too large, or that the real one lacks, and can choose the wrong order.", "r²SCAN's large moments on Mn made several metals' volumes over 5% too large in our tests."], "structure": {"cell": {"a": 6.979, "c": 2.834}, "sites": [["Mn", "3f", 0.3652, 0, 0], ["Cu", "1a", 0, 0, 0], ["Cu", "3g", 0.7071, 0, 0.5], ["Ge", "2d", "1/3", "2/3", 0.5]], "relaxed_in": "r²SCAN", "starting_structure": "a calculated one from the Alexandria database"}, "values": {"anisotropy_constant_MJ_per_m3": 0.4, "anisotropy_energy_meV_per_magnetic_atom": 0.099, "easy_axis": "c", "direction_is_clear_of_the_k_point_error": true, "anisotropy_field_T": 0.96, "magnetic_hardness_parameter": 0.68, "bound_on_the_energy_product_kJ_per_m3": 218, "spin_magnetisation_T": 1.05, "orbital_moments_μB": {"spins along c": {"Mn": 0.01, "Cu1": 0.009}, "spins along a": {"Mn": 0.012, "Cu1": 0.009}}}, "ground_state": {"method": "r²SCAN", "program": "dft", "energy_above_hull_meV_per_atom": null, "magnetic_order": "ferromagnetic"}, "notes_on_the_results": {"notes": ["Spin–orbit coupling is added to the collinear state by second variation. In r²SCAN the spin moments within atomic spheres are Mn 3.63, Cu1 0.10, Ge −0.12 μB.", "The easy axis is c. Spins at right angles to it, along a, cost 0.099 meV per magnetic atom more, so K = 0.399 MJ/m³, to within about 0.026 from the k-points and how they are summed.", "In meV per magnetic atom, the energy along a less that along c is made of +0.041 from spin–orbit coupling in second variation with smearing, +0.000 from removing the smearing and +0.058 from the dipolar fields between the atoms (without a sample's shape). Half the change in each element's spin–orbit energy is Mn +0.010, Cu +0.031, Ge +0.000. That splits what two elements cause together equally between them, and would add up to the first part if second order were exact.", "Orbital moments are means over a site's atoms, projected on orthogonalised (Löwdin) atomic orbitals, in second variation, and positive where parallel to the atom's spin.", "The dipolar part is summed over the spin density of the run without spin–orbit coupling. It leaves out each atom's field on itself, taking an atom to be all the points that lie nearest to it. With touching spheres as the atoms, it would be +0.057 meV per magnetic atom, in place of +0.058.", "In its projected form, r²SCAN sees the spin density only along the direction that is being tested, so a tilt of the spins away from that direction has no exchange field. Symmetry lets the spins cant when they lie along some of these directions. The projected form leaves out the energy of that canting, which can exceed the whole anisotropy, and reverse its sign.", "The finest k-mesh has 2,808 points. The directions' energies are summed on it by tetrahedra, which have no smearing but converge more slowly with the k-mesh. The density, the spin and orbital moments and the elements' shares have a Gaussian smearing of 0.1 eV. The PAW data and the cutoff, of 528 eV, are the defaults of the DFT code.", "The remaining notes are on the crystal's structure and ground state.", "The energy above the hull isn't given."]}, "run_times": {"this_property": ["r²SCAN single point (9 atoms, 351 k-points, spin-polarised): 17 s on 4 vCPUs (Intel Xeon).", "NumPy and SciPy, dipolar sum over the spin density: 3 s on 4 vCPUs (Intel Xeon).", "r²SCAN single point with force-theorem magnetic anisotropy, continued from the converged state (9 atoms, 351 k-points, 2,808-point k-mesh for the non-self-consistent bands, spin-polarised): 2.9 min on 4 vCPUs (Intel Xeon).", "Together these used 13 vCPU-minutes."]}}